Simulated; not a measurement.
{"formula": "PtS2", "space_group": "Fd-3m", "property": "electric field gradients and quadrupole couplings", "method": {"name": "r²SCAN", "program": "dft", "known_error": "In our tests on 74 crystals, 83 quadrupole couplings of various elements lay typically 10% from the measured ones, and within 25% four times in five, though small ones can be far off."}, "notes": ["The gradients are for atoms at rest. Vzz is the tensor's principal value of largest size. A coupling is the size of eQVzz/h, for the isotope's tabulated quadrupole moment Q (Stone, IAEA, INDC(NDS)-0833, 2021).", "Spin–orbit coupling is left out, which can move the gradients at and beside Pt. In our tests it moved some heavy elements' by next to nothing, and Bi's in Bi₂Se₃ by over half.", "The remaining notes are on the crystal's structure and ground state.", "The gap in r²SCAN is typically 20 to 30% too narrow, by our tests."], "structure": {"origin_choice": 2, "cell": {"a": 10}, "sites": [["Pt", "16c", 0, 0, 0], ["S", "32e", 0.2385, 0.2385, 0.2385]], "relaxed_in": "r²SCAN", "starting_structure": "a calculated one from the Alexandria database"}, "values": {"sites": {"Pt": {"Vzz_1e21_V_per_m2": null}, "S": {"Vzz_1e21_V_per_m2": -6.41, "asymmetry": 0.0, "Vzz_axis": "along ⟨111⟩", "isotope": "33S", "quadrupole_coupling_size_MHz": 10.8, "highest_NQR_line_MHz": 5.38}}}, "ground_state": {"method": "r²SCAN", "program": "dft", "energy_above_hull_meV_per_atom": 0, "magnetic_order": "none"}, "notes_on_the_results": {"notes": ["In 10²¹ V/m², Vzz comes out as −10.4 (asymmetry 0.00) at Pt. That isn't given as a value, since it's what is left of large parts that cancel, on which our codes have disagreed.", "Among the atoms of S, Vzz lies along 4 different directions.", "By Löwdin's projections, S's p orbital along the axis of Vzz holds 1.57 electrons, and the two across it 1.42 each on average. These counts move charge from anions to cations, so they compare only between sites with like neighbours, and to about 0.03 electron. In our tests an imbalance of under 0.2 electron followed the gradient poorly."]}, "run_times": {"this_property": ["r²SCAN single point with electric field gradients (12 atoms, 6×6×6 k-mesh): 6 s on 4 vCPUs (AMD EPYC).", "r²SCAN single point (12 atoms, 6×6×6 k-mesh): 9 s on 4 vCPUs (AMD EPYC).", "Together these used 60 vCPU-seconds."]}}